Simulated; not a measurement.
{"material": "LaAl₀.₂₅In₀.₇₅O₃/KNbO₃ on LaAl₀.₂₅In₀.₇₅O₃(001)", "family": "junctions of perovskite oxides", "design": {"substrate": "LaAl0.25In0.75O3", "face": "001", "first": "LaAl0.25In0.75O3", "second": "KNbO3"}, "junction": "LaAl₀.₂₅In₀.₇₅O₃/KNbO₃ on LaAl₀.₂₅In₀.₇₅O₃(001)", "structure": "perovskite", "substrate": "LaAl₀.₂₅In₀.₇₅O₃", "face": "(001)", "method": {"program": "dft", "version": "0.2.0 for most permittivities and relaxations of superlattices", "settings": "PAW at 520 eV. Each layer is relaxed in r²SCAN as a strained bulk crystal. Its band edges are those of a dielectric-dependent hybrid, which is PBE0 with its share of exact exchange set once to the inverse of the layer's electronic permittivity in r²SCAN. r²SCAN adds the shifts from a finer k-mesh and from spin–orbit coupling. The potentials at the atoms of an r²SCAN superlattice line up the two layers, whose middles are held while the interfaces relax, and the barriers are the mean of its two interfaces'."}, "check_against_measurements": {"summary": "The barrier for holes was compared with five measured junctions (Schafranek et al., 2011; Treske et al., 2015; Baniecki et al., 2017; Kim et al., 2019; Hoffmann et al., 2026), which are too few for a verdict. Two of the five are photoemission values that their authors think 0.3 and 0.4 eV too small, and two more junctions were left out since laboratories disagree. Its mean error was 0.58 eV in a value, more than the measured values' mean size of 0.34 eV, and 0.43 eV in a change between two junctions, which beats predicting no change (0.73 eV) only through one of the five. Two barriers calculated as 1.1 eV were measured as 0.16 and 0.30 eV, and one calculated as −0.54 eV as 0.15 eV. HSE06, which hadn't been chosen beforehand, did better on the same five, with 0.37 eV in a value and 0.16 eV in a change. The barrier for electrons did worse than predicting no change, with a mean error of 1.2 eV on six junctions, whose values were derived from valence offsets and gaps, or from tunnelling fits that their authors call underestimates (Kim et al., 2017 and 2019; Cho et al., 2021). Alloys and the gaps are unchecked.", "properties": {"barrier for holes": {"bar": "missed, with too few cases, an error in a change of 0.43 eV, against a bar of 0.35 and 0.73 for predicting no change, and an error in a value of 0.58 eV, against a bar of 0.17", "least_change_taken_as_resolved": "0.75 eV"}}, "failed": {"barrier for electrons": "an error in a change of 0.83 eV, against a bar of 0.13 and 0.27 for predicting no change"}}, "warnings": "An alloy is one small ordered cell, the interfaces are undoped, and the atoms don't vibrate. Whether a layer could be grown, or would relax its strain, separate or take another structure, is untested. Each bulk layer keeps a centre of inversion, so a ferroelectric is calculated unpolarised. The superlattice's free planes can polarise. In five junctions with a titanate, barring their moves in the plane changed the r²SCAN line-up by up to 0.05 eV. Relaxed in the DFT code's r²SCAN, eleven alloys' lattice constants lay from 0.1% below to 0.8% above the interpolated ones, so an alloy's strains can be out by that much. Two B cations in equal amounts are in rock-salt order, whose gap may be far from a random alloy's. The layers share an AO plane at one interface and a BO₂ plane at the other, and the barriers are the mean of the two. Those planes leave no charge even where the cations' valences differ, so any electron gas is left out.", "definitions": "The barrier for electrons is the second layer's conduction edge less the first's, and that for holes is the first's valence edge less the second's. Of the four methods, the last is the result, and the only one that the check against measurements speaks of. The substrate only sets the lattice in the plane. Strain is positive under tension, against a lattice that in an alloy is interpolated linearly between calculated ones.", "barriers_from_the_first_layer_into_the_second_eV": {"r²SCAN": {"electrons": -2.24, "holes": 0.184}, "HSE06": {"electrons": -2.236, "holes": 0.205}, "dielectric-dependent hybrid": {"electrons": -2.338, "holes": -0.11}, "that hybrid with spin–orbit coupling": {"electrons": -2.377, "holes": -0.108}}, "calculated_alignment": "straddling (type I)", "layers": [{"material": "LaAl₀.₂₅In₀.₇₅O₃", "is_an_ordered_model_of_an_alloy": true, "strains_along_the_cell_vectors_in_the_plane_percent": [0.0, 0.0], "principal_strains_in_the_plane_percent": [0.0, 0.0], "strain_along_the_growth_percent": 0.65, "mean_bonds_A": {"In–O": 2.155, "Al–O": 1.964}, "mean_B_O_B_angles_degrees": {"in the plane": 148.6, "across the plane": 147.7}, "electronic_permittivity_r2scan": 4.42, "share_of_exact_exchange": 0.226, "orbitals_of_the_edges_r2scan": {"valence": {"O 2p": 0.919, "In 4d": 0.062, "La 5d": 0.008, "La 4f": 0.008}, "conduction": {"O 2s": 0.253, "O 2p": 0.153, "In 5s": 0.317, "Al 3s": 0.026, "La 5s": 0.022, "La 6s": 0.205, "La 5d": 0.007, "La 4f": 0.016}}, "gap_eV": {"r²SCAN": 3.927, "HSE06": 4.775, "dielectric-dependent hybrid": 5.285, "that hybrid with spin–orbit coupling": 5.284}, "structure_before_relaxing_A": {"symbols": ["O", "O", "O", "O", "O", "O", "O", "O", "O", "O", "O", "O", "In", "In", "In", "Al", "La", "La", "La", "La"], "cell": [[5.72, 0.0, 0.0], [0.0, 5.72, 0.0], [0.0, 0.0, 8.089]], "positions": [[1.287, 1.573, -0.202233], [4.147, 1.287, 0.202233], [1.573, 4.433, -0.202233], [4.433, 4.147, 0.202233], [0.285989, 0.0, 2.02225], [2.574011, 2.86, 2.02225], [1.287, 1.573, 4.246733], [4.147, 1.287, 3.842267], [1.573, 4.433, 4.246733], [4.433, 4.147, 3.842267], [-0.285989, 0.0, 6.06675], [3.145989, 2.86, 6.06675], [0.0, 0.0, 0.0], [2.86, 2.86, 0.0], [0.0, 0.0, 4.0445], [2.86, 2.86, 4.0445], [2.86, 0.0, 2.02225], [0.0, 2.86, 2.02225], [2.86, 0.0, 6.06675], [0.0, 2.86, 6.06675]]}, "structure_after_relaxing_A": {"symbols": ["O", "O", "O", "O", "O", "O", "O", "O", "O", "O", "O", "O", "In", "In", "In", "Al", "La", "La", "La", "La"], "cell": [[5.72, 0.0, 0.0], [0.0, 5.72, 0.0], [0.030666, 0.016403, 8.141482]], "positions": [[1.149659, 1.761294, 7.660545], [3.969048, 1.118419, 0.443718], [1.781618, 4.617984, 7.697764], [4.601007, 3.975109, 0.480937], [0.579841, 0.19339, 2.054926], [2.321046, 3.031358, 2.189291], [1.333818, 1.729078, 4.46323], [4.00277, 1.306017, 3.6671], [1.747897, 4.430386, 4.474382], [4.416848, 4.007326, 3.678252], [5.170826, -0.176987, 6.086556], [3.42962, 2.705045, 5.95219], [0.0, -0.0, 0.0], [2.86, 2.86, 0.0], [0.015333, 0.008202, 4.070741], [2.875333, 2.868202, 4.070741], [2.930351, -0.251239, 2.104733], [-0.045152, 2.643764, 2.107269], [2.820316, 0.267643, 6.036749], [0.075819, 3.092639, 6.034213]]}}, {"material": "KNbO₃", "is_an_ordered_model_of_an_alloy": false, "strains_along_the_cell_vectors_in_the_plane_percent": [1.2, 1.2], "principal_strains_in_the_plane_percent": [1.2, 1.2], "strain_along_the_growth_percent": -0.44, "mean_bonds_A": {"Nb–O": 2.011}, "mean_B_O_B_angles_degrees": {"in the plane": 180.0, "across the plane": 180.0}, "electronic_permittivity_r2scan": 5.8, "share_of_exact_exchange": 0.172, "orbitals_of_the_edges_r2scan": {"valence": {"O 2p": 1.0}, "conduction": {"Nb 4d": 1.0}}, "gap_eV": {"r²SCAN": 1.872, "HSE06": 2.744, "dielectric-dependent hybrid": 2.837, "that hybrid with spin–orbit coupling": 2.8}, "structure_before_relaxing_A": {"symbols": ["O", "O", "O", "O", "O", "O", "O", "O", "O", "O", "O", "O", "Nb", "Nb", "Nb", "Nb", "K", "K", "K", "K"], "cell": [[5.72, 0.0, 0.0], [0.0, 5.72, 0.0], [0.0, 0.0, 7.934858]], "positions": [[1.287, 1.573, -0.1984], [4.147, 1.287, 0.1984], [1.573, 4.433, -0.1984], [4.433, 4.147, 0.1984], [0.285959, 0.0, 1.983714], [2.574041, 2.86, 1.983714], [1.287, 1.573, 4.165829], [4.147, 1.287, 3.769029], [1.573, 4.433, 4.165829], [4.433, 4.147, 3.769029], [-0.285959, 0.0, 5.951143], [3.145959, 2.86, 5.951143], [0.0, 0.0, 0.0], [2.86, 2.86, 0.0], [0.0, 0.0, 3.967429], [2.86, 2.86, 3.967429], [2.86, 0.0, 1.983714], [0.0, 2.86, 1.983714], [2.86, 0.0, 5.951143], [0.0, 2.86, 5.951143]]}, "structure_after_relaxing_A": {"symbols": ["O", "O", "O", "O", "O", "O", "O", "O", "O", "O", "O", "O", "Nb", "Nb", "Nb", "Nb", "K", "K", "K", "K"], "cell": [[5.72, 0.0, 0.0], [0.0, 5.72, 0.0], [0.0, 0.0, 7.956729]], "positions": [[1.429996, 1.430005, 7.956443], [4.289996, 1.429995, 0.000286], [1.430004, 4.290005, 7.956443], [4.290004, 4.289995, 0.000286], [0.000414, -3e-06, 1.989182], [2.859586, 2.859997, 1.989182], [1.429996, 1.430005, 3.978651], [4.289996, 1.429995, 3.978078], [1.430004, 4.290005, 3.978651], [4.290004, 4.289995, 3.978078], [5.719586, 3e-06, 5.967547], [2.860414, 2.860003, 5.967547], [0.0, 0.0, 0.0], [2.86, 2.86, 0.0], [0.0, 0.0, 3.978365], [2.86, 2.86, 3.978365], [2.859997, -1e-06, 1.989182], [3e-06, 2.859999, 1.989182], [2.860003, 1e-06, 5.967547], [-3e-06, 2.860001, 5.967547]]}}], "superlattice": {"thicknesses_A": {"KNbO₃": 21.9, "LaAl₀.₂₅In₀.₇₅O₃": 26.5}, "atoms_held": [1, 3, 6, 8, 11, 14, 17, 20, 23, 26, 29, 31, 34, 36, 39, 42, 45, 48, 51, 53, 56, 59, 63, 66, 70, 73, 76, 79, 82, 85, 89, 92, 95, 98, 102, 105, 108, 111, 115, 118], "structure_before_relaxing_A": {"symbols": ["O", "O", "O", "O", "O", "O", "O", "O", "O", "O", "O", "O", "O", "O", "O", "O", "O", "O", "O", "O", "O", "O", "O", "O", "O", "O", "O", "O", "O", "O", "O", "O", "O", "Nb", "Nb", "Nb", "Nb", "Nb", "Nb", "Nb", "Nb", "Nb", "Nb", "Nb", "K", "K", "K", "K", "K", "K", "K", "K", "K", "K", "K", "O", "O", "O", "O", "O", "O", "O", "O", "O", "O", "O", "O", "O", "O", "O", "O", "O", "O", "O", "O", "O", "O", "O", "O", "O", "O", "O", "O", "O", "O", "O", "O", "O", "O", "O", "O", "O", "O", "O", "In", "In", "In", "In", "In", "In", "In", "In", "In", "In", "Al", "Al", "Al", "La", "La", "La", "La", "La", "La", "La", "La", "La", "La", "La", "La", "La"], "cell": [[5.72, 0.0, 0.0], [0.0, 5.72, 0.0], [0.099664, 0.05331, 48.340821]], "positions": [[1.52966, 1.483315, 48.340535], [1.429996, 1.430005, 7.956443], [1.429996, 1.430005, 15.913172], [4.289996, 1.429995, 7.957015], [4.289996, 1.429995, 15.913744], [1.529668, 4.343315, 48.340535], [1.430004, 4.290005, 7.956443], [1.430004, 4.290005, 15.913172], [4.290004, 4.289995, 7.957015], [4.290004, 4.289995, 15.913744], [5.720414, 5.719997, 1.989182], [5.720414, 5.719997, 9.945911], [5.720414, 5.719997, 17.90264], [2.859586, 2.859997, 1.989182], [2.859586, 2.859997, 9.945911], [2.859586, 2.859997, 17.90264], [1.429996, 1.430005, 3.978651], [1.429996, 1.430005, 11.93538], [1.429996, 1.430005, 19.892109], [4.289996, 1.429995, 3.978078], [4.289996, 1.429995, 11.934807], [4.289996, 1.429995, 19.891536], [1.430004, 4.290005, 3.978651], [1.430004, 4.290005, 11.93538], [1.430004, 4.290005, 19.892109], [4.290004, 4.289995, 3.978078], [4.290004, 4.289995, 11.934807], [4.290004, 4.289995, 19.891536], [5.719586, 5.720003, 5.967547], [5.719586, 5.720003, 13.924276], [2.860414, 2.860003, 5.967547], [2.860414, 2.860003, 13.924276], [2.860414, 2.860003, 21.881005], [-0.0, -0.0, -0.0], [5.72, 5.72, 7.956729], [5.72, 5.72, 15.913458], [2.86, 2.86, 7.956729], [2.86, 2.86, 15.913458], [5.72, 5.72, 3.978365], [5.72, 5.72, 11.935094], [5.72, 5.72, 19.891823], [2.86, 2.86, 3.978365], [2.86, 2.86, 11.935094], [2.86, 2.86, 19.891823], [2.859997, 5.719999, 1.989182], [2.859997, 5.719999, 9.945911], [2.859997, 5.719999, 17.90264], [5.720003, 2.859999, 1.989182], [5.720003, 2.859999, 9.945911], [5.720003, 2.859999, 17.90264], [2.860003, 5.720001, 5.967547], [2.860003, 5.720001, 13.924276], [5.719997, 2.860001, 5.967547], [5.719997, 2.860001, 13.924276], [5.719997, 2.860001, 21.881005], [1.126659, 1.748992, 23.435438], [1.157325, 1.765395, 31.57692], [1.187991, 1.781798, 39.718402], [3.976714, 1.12252, 24.360093], [4.00738, 1.138923, 32.501575], [4.038046, 1.155326, 40.643057], [3.969048, 1.118419, 0.443718], [1.758618, 4.605682, 23.472657], [1.789284, 4.622085, 31.614139], [1.81995, 4.638488, 39.755621], [4.608673, 3.97921, 24.397312], [4.639339, 3.995613, 32.538794], [4.670005, 4.012016, 40.680276], [4.601007, 3.975109, 0.480937], [0.587507, 0.197491, 25.971301], [0.618173, 0.213894, 34.112783], [0.648839, 0.230297, 42.254265], [2.328712, 3.035459, 26.105666], [2.359378, 3.051862, 34.247148], [2.390044, 3.068265, 42.38863], [1.341484, 1.733179, 28.379605], [1.37215, 1.749582, 36.521087], [1.402816, 1.765985, 44.662569], [4.010436, 1.310118, 27.583475], [4.041102, 1.326521, 35.724957], [4.071768, 1.342924, 43.866439], [1.755563, 4.434487, 28.390757], [1.786229, 4.45089, 36.532239], [1.816895, 4.467293, 44.673721], [4.424514, 4.011427, 27.594627], [4.45518, 4.02783, 35.736109], [4.485846, 4.044233, 43.877591], [5.147826, 5.530711, 21.861449], [5.178492, 5.547114, 30.002931], [5.209158, 5.563517, 38.144413], [5.239824, 5.57992, 46.285895], [3.437286, 2.709146, 29.868565], [3.467952, 2.725549, 38.010047], [3.498618, 2.741952, 46.151529], [5.727666, 5.724101, 23.916375], [5.758332, 5.740504, 32.057857], [5.788998, 5.756907, 40.199339], [2.867666, 2.864101, 23.916375], [2.898332, 2.880504, 32.057857], [2.928998, 2.896907, 40.199339], [2.86, 2.86, 0.0], [5.742999, 5.732303, 27.987116], [5.773665, 5.748706, 36.128598], [5.804331, 5.765109, 44.27008], [2.882999, 2.872303, 27.987116], [2.913665, 2.888706, 36.128598], [2.944331, 2.905109, 44.27008], [2.938017, 5.472862, 26.021108], [2.968683, 5.489265, 34.16259], [2.999349, 5.505668, 42.304072], [5.682514, 2.647865, 26.023644], [5.71318, 2.664268, 34.165126], [5.743846, 2.680671, 42.306608], [2.797316, 0.255341, 21.811642], [2.827982, 0.271744, 29.953124], [2.858648, 0.288147, 38.094606], [2.889314, 0.30455, 46.236088], [0.083485, 3.09674, 29.950588], [0.114151, 3.113143, 38.09207], [0.144817, 3.129546, 46.233552]]}, "structure_after_relaxing_A": {"symbols": ["O", "O", "O", "O", "O", "O", "O", "O", "O", "O", "O", "O", "O", "O", "O", "O", "O", "O", "O", "O", "O", "O", "O", "O", "O", "O", "O", "O", "O", "O", "O", "O", "O", "Nb", "Nb", "Nb", "Nb", "Nb", "Nb", "Nb", "Nb", "Nb", "Nb", "Nb", "K", "K", "K", "K", "K", "K", "K", "K", "K", "K", "K", "O", "O", "O", "O", "O", "O", "O", "O", "O", "O", "O", "O", "O", "O", "O", "O", "O", "O", "O", "O", "O", "O", "O", "O", "O", "O", "O", "O", "O", "O", "O", "O", "O", "O", "O", "O", "O", "O", "O", "In", "In", "In", "In", "In", "In", "In", "In", "In", "In", "Al", "Al", "Al", "La", "La", "La", "La", "La", "La", "La", "La", "La", "La", "La", "La", "La"], "cell": [[5.72, 0.0, 0.0], [0.0, 5.72, 0.0], [0.099664, 0.05331, 48.340821]], "positions": [[1.303834, 1.564223, 47.851609], [1.429996, 1.430005, 7.956443], [1.386387, 1.423095, 15.885187], [4.289996, 1.429995, 7.957015], [4.252413, 1.45366, 15.931856], [1.612375, 4.570388, 47.845786], [1.430004, 4.290005, 7.956443], [1.390462, 4.309633, 15.88682], [4.290004, 4.289995, 7.957015], [4.245415, 4.283766, 15.934816], [5.857908, 5.752588, 1.93086], [5.720414, 5.719997, 9.945911], [5.765159, 5.712079, 17.894845], [2.745074, 2.896672, 2.061069], [2.859586, 2.859997, 9.945911], [2.744005, 2.844997, 17.884757], [1.43333, 1.444442, 4.026776], [1.429996, 1.430005, 11.93538], [1.419136, 1.397849, 20.045438], [4.282269, 1.451618, 3.944812], [4.289996, 1.429995, 11.934807], [4.257063, 1.401338, 19.754182], [1.408329, 4.329956, 4.020998], [1.430004, 4.290005, 11.93538], [1.500836, 4.363832, 20.044356], [4.322375, 4.335684, 3.940224], [4.290004, 4.289995, 11.934807], [4.288274, 4.282185, 19.746401], [5.700102, 5.733449, 5.967332], [5.719586, 5.720003, 13.924276], [2.874383, 2.883222, 5.986101], [2.860414, 2.860003, 13.924276], [3.110952, 2.756775, 21.752195], [-0.076153, 0.005196, 0.019157], [5.72, 5.72, 7.956729], [5.874085, 5.727978, 15.901967], [2.86, 2.86, 7.956729], [3.003568, 2.868418, 15.912031], [5.734191, 5.57358, 4.016776], [5.72, 5.72, 11.935094], [5.676088, 5.893618, 19.87712], [2.850314, 2.695163, 3.943069], [2.86, 2.86, 11.935094], [2.883395, 3.058318, 19.880091], [2.8619, 5.649366, 1.999277], [2.859997, 5.719999, 9.945911], [2.878419, 5.774805, 17.858], [5.705229, 2.799685, 2.010902], [5.720003, 2.859999, 9.945911], [5.760078, 2.909578, 17.874371], [2.866661, 5.683144, 5.98797], [2.860003, 5.720001, 13.924276], [5.715049, 2.822224, 5.988252], [5.719997, 2.860001, 13.924276], [5.744761, 2.999576, 21.920324], [1.302979, 1.596352, 23.577436], [1.157325, 1.765395, 31.57692], [1.186502, 1.786284, 39.719638], [4.031983, 1.09477, 24.242058], [4.00738, 1.138923, 32.501575], [4.04248, 1.161568, 40.648753], [4.1479, 1.180946, -0.015931], [1.893272, 4.650829, 23.633656], [1.789284, 4.622085, 31.614139], [1.824777, 4.64345, 39.76081], [4.604789, 4.004956, 24.47809], [4.639339, 3.995613, 32.538794], [4.667428, 4.017392, 40.688897], [4.577097, 4.123796, 0.004631], [0.587075, 0.174051, 26.010579], [0.618173, 0.213894, 34.112783], [0.649632, 0.234939, 42.239535], [2.356644, 3.02651, 26.158877], [2.359378, 3.051862, 34.247148], [2.394533, 3.065172, 42.382862], [1.355179, 1.730419, 28.396183], [1.37215, 1.749582, 36.521087], [1.387933, 1.764645, 44.641265], [4.028954, 1.310302, 27.588787], [4.041102, 1.326521, 35.724957], [4.057402, 1.32464, 43.888138], [1.773847, 4.43252, 28.411572], [1.786229, 4.45089, 36.532239], [1.807771, 4.46834, 44.645499], [4.447547, 3.998325, 27.622245], [4.45518, 4.02783, 35.736109], [4.490801, 4.034585, 43.90402], [5.336477, 5.671686, 21.771036], [5.17982, 5.546166, 30.014411], [5.209158, 5.563517, 38.144413], [5.335014, 5.655351, 46.278889], [3.448058, 2.703373, 29.882407], [3.467952, 2.725549, 38.010047], [3.415898, 2.77708, 46.115168], [5.785087, 5.667428, 23.933406], [5.758332, 5.740504, 32.057857], [5.788249, 5.758242, 40.192718], [2.881042, 2.858835, 24.024068], [2.898332, 2.880504, 32.057857], [2.930448, 2.89761, 40.193976], [2.841642, 2.89582, -0.064285], [5.752946, 5.72397, 28.00802], [5.773665, 5.748706, 36.128598], [5.815626, 5.75672, 44.25014], [2.907552, 2.875726, 28.01342], [2.913665, 2.888706, 36.128598], [2.91212, 2.903468, 44.259717], [2.955962, 5.484836, 26.021707], [2.968683, 5.489265, 34.16259], [2.998853, 5.503381, 42.296757], [5.72405, 2.634253, 26.046453], [5.71318, 2.664268, 34.165126], [5.740953, 2.677818, 42.3086], [2.822833, 0.287227, 22.034127], [2.832989, 0.270795, 29.958828], [2.858648, 0.288147, 38.094606], [2.908392, 0.275213, 46.209935], [0.091296, 3.096036, 29.951776], [0.114151, 3.113143, 38.09207], [0.089899, 3.087481, 46.237398]]}}, "run_times": ["r²SCAN relaxation of a strained layer in the DFT code, 4 runs (20 atoms): 23 to 69 s each on 16 vCPUs (AMD EPYC).", "r²SCAN bands and permittivity of a strained layer in the DFT code, 2 runs (20 atoms): 80 to 143 s each on 16 vCPUs (Intel Xeon).", "r²SCAN, HSE06, dielectric-dependent hybrid and spin–orbit levels of a strained layer in the DFT code, 2 runs (20 atoms): 89 to 192 s each on 16 vCPUs (AMD EPYC).", "r²SCAN relaxation of the superlattice (120 atoms): 698 s on 16 vCPUs (Intel Xeon)."]}